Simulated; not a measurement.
{"material": "amorphous SiO₂/largely crystalline HfO₂ with an oxide layer of 50% P and 50% V, at 10.9×10¹⁴ cations/cm²", "family": "thinner and thicker dipole layers between amorphous silica and largely crystalline hafnia", "design": {"dopant": "P", "codopant": "V", "share": 50, "cations": 12}, "added_cations_1e14_per_cm2": {"P": 5.44, "V": 5.44}, "method": "Learned potentials made this structure. NEP89 quenched the two films, and PET-MAD relaxed them, and then, with every mass set to 25 u, melted the middle of the stack at 5000 K, held it at 3200 K for 4.5 ps, cooled it to 1400 K in 9 ps and then to 100 K, and relaxed it. r²SCAN at 500 eV (PAW, Γ point, dipole correction) then relaxed it for up to 12 steps, towards 0.12 eV/Å. Atoms tagged 0 stayed where the potentials put them, and those tagged 2 moved as one body. The undoped stacks' and crystalline oxides' values were calculated beforehand in the DFT code, with the same PAW files. A threshold shift is the vacuum step of a blank, which is the same stack with a layer of HfO₂, less this stack's. In trials with P alone, at eight cations a cell, no chain of bonds joined the silica to the hafnia in 3 of 16 cells. The shift of such a cell is that of two separate faces with the oxide between them, and not of a bonded gate stack. The blank's layer has as many cations as this one. What HSE06 adds to the blank is taken from a blank with eight. No cell was tested for whether bonds still join the silica to the hafnia.", "check_against_measurements": "At this dose the method failed its check. With La, Al and Y, mean shifts from the blank were 0.37 V off, where predicting no shift gives 0.29, though the three came out in the measured order. From the stack with no layer, which wasn't the check's zero, they were 0.20 V off. The measured values were interpolated or scaled from other doses, and the other elements and quantities are unchecked at this one. No measured shift was compared for P. No measured shift was compared for V.", "limits": "There is no silicon channel, gate metal or fixed charge, and the layer was put at the interface by hand. The potentials have no explicit long-range electrostatics. PET-MAD's energies favour large dipoles more than r²SCAN's do, so it probably exaggerates differences between layers. The slab's free faces can set its gap. The melt's height is fixed by an assumed volume for each oxide, which the added thickness mostly repeats.", "note": "This is one small glass. Its step scatters from glass to glass by 0.6 to 1.2 V, depending on the layer, so only the mean of many is a prediction. A state's shares are as the DFT code divides it among the atoms, and another division would give other shares.", "zero_of_the_shifts": "The blank only adds HfO₂ to HfO₂, which should shift nothing, yet its vacuum step lies 0.41 ± 0.05 V from that of the stack with no layer, for an unknown cause. So the zero of these shifts is unsure by about that much, and those from the blank were mostly more negative than the measured ones.", "r2SCAN": {"vacuum_step_hafnia_less_silica_eV": -2.292, "slab_gap_eV": 1.335, "highest_filled_state_shares": {"Si": 0.02, "O": 0.95, "Hf": 0.0, "P": 0.02, "V": 0.01}, "lowest_empty_state_shares": {"Si": 0.0, "O": 0.23, "Hf": 0.02, "P": 0.01, "V": 0.74}, "threshold_shift_V": 0.687, "largest_force_left_eV_per_angstrom": 0.126, "dopants": {"P": {"effective_coordination_number": 3.89, "oxygen_bond_angstrom": 1.535, "share_of_its_oxygens_on_Si": 0.33, "share_of_its_oxygens_on_Hf": 0.38}, "V": {"effective_coordination_number": 3.92, "oxygen_bond_angstrom": 1.736, "share_of_its_oxygens_on_Si": 0.22, "share_of_its_oxygens_on_Hf": 0.52}}, "Si_O_Si_bridges": 41, "oxygens_on_one_Si": 14, "O_O_bonds": 0}, "structure_from_the_learned_potentials": {"cell_angstrom": [10.5, 10.5, 32.0], "elements": "Si Si Si O Si O Si O O O O Si Si Si Si O O Si O Si Si O O Si O Si O O Si O O Si O Si O Si Si O Si Si Si O O O O O O O O Si O O O O Si O O O O O O O O O O O O O O O O O O Hf Hf O O O O O O O O O Hf O O O O O O O O Hf O O O Hf O Hf O O Hf O Hf Hf Hf O O O Hf O O Hf Hf O O Hf O O Hf Hf O O O Hf Hf O O Hf Hf O Hf O O O O Hf Hf O O Hf O O O O O P O P O O V O O V O V O O O O V O P O O O O V O P O P O O O P O O O O O V O O", "tags": "101111000111011101011101101001101000010001110000010101001001000001010111211112112111222122212111221211221122222222112222112121111211212112121221111111111111111111111111111111111111111111", "positions_angstrom": [[2.625, 8.137, 12.267], [4.583, 10.281, 6.193], [4.434, 6.27, 10.646], [0.997, 7.894, 12.311], [9.925, 8.362, 12.129], [8.442, 3.84, 10.117], [7.96, 3.932, 8.579], [3.571, 0.845, 5.435], [2.392, 4.998, 7.697], [1.744, 3.998, 15.521], [5.682, 6.865, 9.751], [8.437, 5.968, 13.402], [2.43, 1.911, 5.952], [5.098, 1.618, 15.107], [4.562, 3.164, 10.526], [2.823, 0.545, 9.695], [4.439, 0.126, 7.796], [1.878, 3.407, 11.957], [9.932, 1.533, 7.451], [9.363, 3.618, 11.442], [8.775, 0.657, 11.483], [3.872, 7.067, 11.978], [4.771, 2.489, 8.974], [3.947, 9.304, 14.789], [4.906, 4.712, 10.795], [3.667, 1.329, 8.597], [3.13, 6.294, 9.739], [2.744, 3.464, 5.524], [8.448, 7.494, 6.75], [9.293, 4.663, 19.672], [4.081, 0.376, 15.046], [3.612, 7.319, 6.48], [1.854, 2.401, 13.276], [7.721, 10.218, 6.011], [0.664, 5.128, 5.831], [2.115, 6.365, 8.528], [6.062, 6.389, 8.218], [0.922, 9.301, 9.238], [2.249, 4.91, 6.072], [8.604, 1.15, 8.305], [9.87, 1.815, 5.847], [2.486, 4.673, 12.838], [9.073, 7.417, 13.09], [9.511, 8.034, 10.59], [9.361, 3.34, 5.51], [0.924, 1.578, 5.383], [7.606, 2.42, 8.12], [9.434, 7.773, 8.028], [8.337, 8.736, 5.709], [10.398, 7.968, 9.271], [4.711, 6.505, 7.358], [2.983, 2.961, 10.844], [7.852, 10.403, 7.624], [9.376, 9.891, 12.315], [9.651, 4.77, 6.254], [9.295, 4.494, 7.826], [0.711, 6.578, 9.251], [6.132, 10.405, 5.666], [3.072, 6.178, 5.424], [8.919, 4.818, 12.394], [4.128, 8.732, 5.894], [7.008, 7.414, 7.444], [8.808, 6.131, 5.919], [6.715, 4.896, 8.208], [2.352, 7.602, 7.49], [7.801, 1.115, 18.097], [8.712, 0.802, 5.268], [2.888, 8.855, 13.674], [2.51, 1.845, 7.579], [8.914, 0.726, 9.844], [6.811, 6.163, 13.336], [0.479, 3.703, 11.211], [8.529, 1.599, 26.659], [5.834, 5.167, 20.648], [3.052, 10.423, 22.515], [1.769, 5.156, 22.781], [4.047, 4.57, 19.021], [8.499, 3.35, 24.704], [1.997, 1.753, 22.277], [9.871, 6.894, 21.246], [0.845, 8.585, 26.732], [7.072, 8.646, 22.395], [4.352, 5.08, 23.004], [3.303, 8.806, 16.238], [4.654, 5.087, 25.188], [8.533, 8.591, 26.668], [8.496, 10.338, 24.712], [4.665, 6.986, 21.172], [5.774, 3.341, 24.892], [3.284, 1.592, 26.671], [8.502, 6.849, 24.703], [4.415, 1.658, 23.009], [0.529, 6.844, 24.903], [0.356, 5.089, 21.264], [5.574, 2.389, 11.551], [1.933, 8.598, 22.797], [3.285, 8.582, 26.659], [7.243, 6.84, 26.285], [4.394, 8.544, 23.097], [9.909, 5.095, 25.19], [4.738, 10.225, 21.298], [7.102, 1.539, 22.868], [7.238, 3.345, 26.285], [3.25, 6.821, 24.711], [3.168, 6.834, 22.615], [3.078, 3.437, 22.677], [9.909, 8.59, 25.201], [3.244, 10.344, 24.714], [3.245, 3.332, 24.705], [3.283, 5.078, 26.665], [9.91, 1.593, 25.197], [0.843, 1.593, 26.727], [0.84, 5.093, 26.723], [7.241, 10.342, 26.293], [8.425, 6.931, 22.636], [2.168, 3.902, 20.683], [0.522, 3.343, 24.906], [1.994, 10.339, 26.302], [6.094, 8.588, 26.716], [0.523, 10.34, 24.919], [5.875, 1.621, 21.233], [1.046, 1.741, 20.326], [6.088, 5.092, 26.714], [4.412, 3.21, 20.958], [8.53, 5.099, 26.655], [8.533, 3.114, 22.532], [8.367, 10.405, 22.576], [6.947, 5.862, 22.095], [7.506, 0.513, 20.675], [1.993, 6.835, 26.295], [0.525, 8.665, 21.357], [10.254, 3.091, 21.373], [4.653, 1.592, 25.194], [9.654, 8.673, 23.097], [6.091, 1.598, 26.718], [9.59, 10.011, 21.022], [9.456, 5.027, 22.951], [4.661, 8.586, 25.192], [6.879, 7.734, 18.032], [5.769, 10.342, 24.908], [8.62, 6.78, 17.687], [1.993, 3.339, 26.293], [5.775, 6.837, 24.894], [0.505, 8.221, 19.156], [5.367, 8.608, 14.48], [4.906, 7.307, 17.457], [8.902, 5.51, 14.86], [10.301, 4.36, 18.581], [1.96, 6.92, 20.809], [1.761, 10.125, 10.325], [6.153, 1.492, 13.829], [4.255, 2.968, 14.906], [5.543, 8.589, 21.42], [4.56, 6.004, 14.914], [5.563, 1.4, 19.068], [5.852, 6.898, 14.646], [9.103, 2.137, 12.054], [8.748, 0.102, 19.314], [3.095, 8.405, 18.786], [2.381, 6.743, 17.314], [2.884, 2.11, 19.255], [10.313, 0.688, 19.041], [2.678, 3.617, 14.322], [0.524, 3.048, 18.749], [3.508, 7.815, 17.399], [9.604, 1.464, 23.118], [7.145, 0.479, 11.76], [8.468, 9.126, 18.666], [2.727, 9.06, 10.922], [1.699, 7.144, 19.035], [6.98, 3.405, 21.135], [6.281, 0.813, 17.85], [6.091, 9.83, 17.571], [3.371, 3.458, 19.744], [9.895, 4.522, 17.137], [6.196, 8.564, 19.933], [4.695, 0.109, 12.244], [5.823, 1.033, 12.342], [1.765, 10.28, 20.868], [7.205, 4.499, 16.888], [0.888, 5.483, 19.012], [6.584, 6.148, 19.25], [5.887, 1.614, 16.545], [8.405, 5.477, 16.562], [0.907, 0.404, 11.22], [6.94, 7.004, 15.984]]}, "structure_after_r2SCAN": {"cell_angstrom": [10.5, 10.5, 32.0], "elements": "Si Si Si O Si O Si O O O O Si Si Si Si O O Si O Si Si O O Si O Si O O Si O O Si O Si O Si Si O Si Si Si O O O O O O O O Si O O O O Si O O O O O O O O O O O O O O O O O O Hf Hf O O O O O O O O O Hf O O O O O O O O Hf O O O Hf O Hf O O Hf O Hf Hf Hf O O O Hf O O Hf Hf O O Hf O O Hf Hf O O O Hf Hf O O Hf Hf O Hf O O O O Hf Hf O O Hf O O O O O P O P O O V O O V O V O O O O V O P O O O O V O P O P O O O P O O O O O V O O", "tags": "101111000111011101011101101001101000010001110000010101001001000001010111211112112111222122212111221211221122222222112222112121111211212112121221111111111111111111111111111111111111111111", "positions_angstrom": [[2.561, 8.061, 12.214], [4.583, 10.281, 6.193], [4.442, 6.247, 10.634], [0.928, 7.826, 12.228], [9.866, 8.333, 12.098], [8.46, 3.81, 10.109], [7.96, 3.932, 8.579], [3.571, 0.845, 5.435], [2.392, 4.998, 7.697], [1.901, 4.295, 15.426], [5.683, 6.859, 9.75], [8.387, 5.944, 13.331], [2.43, 1.911, 5.952], [4.97, 1.405, 15.093], [4.551, 3.154, 10.52], [2.818, 0.521, 9.683], [4.439, 0.126, 7.796], [1.932, 3.482, 11.977], [9.932, 1.533, 7.451], [9.384, 3.592, 11.425], [8.752, 0.654, 11.474], [3.88, 7.066, 11.96], [4.771, 2.489, 8.974], [3.756, 9.077, 14.829], [4.937, 4.695, 10.802], [3.667, 1.329, 8.597], [3.134, 6.262, 9.737], [2.744, 3.464, 5.524], [8.448, 7.494, 6.75], [9.091, 4.154, 19.495], [3.982, 0.136, 15.031], [3.612, 7.319, 6.48], [2.078, 2.582, 13.335], [7.721, 10.218, 6.011], [0.664, 5.128, 5.831], [2.115, 6.365, 8.528], [6.062, 6.389, 8.218], [0.882, 9.315, 9.258], [2.249, 4.91, 6.072], [8.604, 1.15, 8.305], [9.87, 1.815, 5.847], [2.52, 4.824, 12.718], [9.008, 7.408, 13.095], [9.445, 8.0, 10.568], [9.361, 3.34, 5.51], [0.924, 1.578, 5.383], [7.606, 2.42, 8.12], [9.434, 7.773, 8.028], [8.337, 8.736, 5.709], [10.382, 7.969, 9.276], [4.711, 6.505, 7.358], [2.972, 2.989, 10.812], [7.852, 10.403, 7.624], [9.353, 9.873, 12.288], [9.651, 4.77, 6.254], [9.295, 4.494, 7.826], [0.721, 6.593, 9.27], [6.132, 10.405, 5.666], [3.072, 6.178, 5.424], [8.925, 4.83, 12.333], [4.128, 8.732, 5.894], [7.008, 7.414, 7.444], [8.808, 6.131, 5.919], [6.715, 4.896, 8.208], [2.352, 7.602, 7.49], [7.579, 0.578, 18.08], [8.712, 0.802, 5.268], [2.727, 8.729, 13.665], [2.51, 1.845, 7.579], [8.914, 0.729, 9.845], [6.746, 6.094, 13.233], [0.496, 3.67, 11.249], [8.174, 1.001, 26.569], [5.547, 4.578, 20.497], [2.745, 9.837, 22.429], [1.446, 4.572, 22.675], [3.775, 3.976, 18.934], [8.144, 2.752, 24.615], [1.669, 1.181, 22.167], [9.585, 6.304, 21.167], [0.489, 7.987, 26.643], [6.763, 8.036, 22.263], [4.024, 4.487, 22.929], [3.059, 8.583, 16.268], [4.298, 4.49, 25.099], [8.177, 7.994, 26.579], [8.141, 9.741, 24.623], [4.386, 6.379, 21.094], [5.418, 2.743, 24.803], [2.928, 0.994, 26.581], [8.147, 6.252, 24.614], [4.07, 1.065, 22.932], [0.174, 6.246, 24.814], [0.036, 4.498, 21.151], [5.506, 2.341, 11.582], [1.608, 8.0, 22.742], [2.929, 7.985, 26.569], [6.888, 6.243, 26.196], [4.074, 7.958, 22.99], [9.554, 4.498, 25.1], [4.441, 9.651, 21.23], [6.78, 0.953, 22.769], [6.882, 2.747, 26.195], [2.895, 6.223, 24.621], [2.85, 6.242, 22.515], [2.752, 2.852, 22.587], [9.554, 7.993, 25.112], [2.888, 9.746, 24.624], [2.889, 2.734, 24.616], [2.927, 4.481, 26.575], [9.554, 0.995, 25.108], [0.487, 0.996, 26.638], [0.484, 4.496, 26.633], [6.885, 9.745, 26.203], [8.118, 6.329, 22.542], [1.878, 3.341, 20.577], [0.166, 2.745, 24.817], [1.639, 9.741, 26.213], [5.738, 7.991, 26.627], [0.167, 9.743, 24.829], [5.575, 1.035, 21.124], [0.756, 1.163, 20.212], [5.733, 4.494, 26.625], [4.109, 2.627, 20.887], [8.174, 4.502, 26.566], [8.212, 2.522, 22.428], [8.054, 9.815, 22.487], [6.665, 5.26, 21.948], [7.217, -0.092, 20.598], [1.637, 6.237, 26.206], [0.236, 8.08, 21.282], [9.918, 2.508, 21.239], [4.297, 0.995, 25.105], [9.323, 8.08, 23.006], [5.735, 1.0, 26.628], [9.326, 9.46, 20.958], [9.144, 4.429, 22.853], [4.305, 7.989, 25.103], [6.562, 7.21, 17.917], [5.413, 9.744, 24.819], [8.308, 6.235, 17.598], [1.638, 2.741, 26.204], [5.42, 6.24, 24.804], [0.186, 7.665, 19.06], [5.106, 8.231, 14.547], [4.574, 6.877, 17.31], [8.802, 5.426, 14.794], [10.105, 3.826, 18.415], [1.683, 6.38, 20.699], [1.754, 10.123, 10.334], [6.037, 1.344, 13.828], [4.173, 2.778, 15.048], [5.229, 7.999, 21.313], [4.362, 5.475, 14.57], [5.309, 0.862, 18.991], [5.613, 6.539, 14.503], [9.084, 2.127, 12.064], [8.481, -0.484, 19.258], [2.833, 7.936, 18.778], [2.055, 6.461, 17.165], [2.614, 1.523, 19.182], [10.051, 0.097, 18.958], [2.93, 3.907, 14.312], [0.276, 2.491, 18.622], [3.214, 7.487, 17.339], [9.28, 0.88, 23.024], [7.125, 0.476, 11.751], [8.143, 8.549, 18.617], [2.698, 9.022, 10.907], [1.412, 6.63, 18.915], [6.691, 2.808, 21.005], [6.064, 0.326, 17.766], [5.852, 9.36, 17.435], [3.089, 2.875, 19.664], [9.685, 3.982, 16.975], [5.82, 8.007, 19.8], [4.68, -0.006, 12.152], [5.766, 0.955, 12.308], [1.479, 9.682, 20.796], [7.004, 4.019, 16.515], [0.717, 4.933, 18.799], [6.256, 5.599, 19.107], [5.779, 1.228, 16.524], [8.24, 5.005, 16.401], [0.932, 0.396, 11.262], [6.607, 6.529, 15.881]]}, "run_times": ["melt and quench of 2 cells with the learned potential PET-MAD, 64 runs (186 atoms): 2,482 to 6,458 s each on 4 vCPUs (AMD EPYC, Intel Xeon).", "r²SCAN relaxation, 127 runs (186 atoms): 178 to 1,046 s each on 16 vCPUs (AMD EPYC, Intel Xeon).", "HSE06 single point, 4 runs (186 atoms): 775 to 1,343 s each on 16 vCPUs (AMD EPYC, Intel Xeon)."]}